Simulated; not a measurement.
{"formula": "Ca2MgSi2O7", "space_group": "P-42_1m", "property": "relaxed structure and ground state", "method": {"name": "AM05", "program": "VASP 6.6.1", "in_general": "The crystal is relaxed with density functional theory in VASP, a plane-wave PAW code, using AM05, a GGA functional, with spin. DFT starts from a learned potential's guess (PET-MAD or PET-OMat) where that lies near the starting structure, and from the starting structure too where the guess goes far. A few collinear magnetic orders are tried wherever a moment survives, and the relaxation keeps the starting symmetry unless such an order lowers it. All this is at 0 K, for perfectly ordered crystals, without zero-point energy, spin–orbit coupling, a Hubbard U or long-range dispersion forces. VASP gives the energies, forces and stresses, and our own optimiser moves the atoms and the cell, with the stress corrected for the finite cutoff."}, "structure": {"cell": {"a": 7.842, "c": 5.004}, "sites": [["Ca", "4e", 0.1699, 0.6699, 0.4972], ["Mg", "2a", 0, 0, 0], ["Si", "4e", 0.3589, 0.8589, 0.0703], ["O", "2c", 0, 0.5, 0.8109], ["O", "4e", 0.3573, 0.8573, 0.7487], ["O", "8f", 0.0823, 0.1841, 0.7786]], "relaxed_in": "AM05", "starting_structure": "a calculated one from the Materials Project", "before_relaxation": {"space_group": "P-42_1m", "cell": {"a": 7.908, "c": 5.053}, "sites": [["Ca", "4e", 0.1699, 0.6699, 0.4973], ["Mg", "2a", 0, 0, 0], ["Si", "4e", 0.3591, 0.8591, 0.0693], ["O", "2c", 0, 0.5, 0.8135], ["O", "4e", 0.3573, 0.8573, 0.7495], ["O", "8f", 0.082, 0.1848, 0.7809]]}}, "values": {"volume_Å3_per_atom": 12.82, "density_g_per_cm3": 2.94, "band_gap_eV": 4.62, "least_direct_gap_eV": 5.08, "magnetic_order": "none"}, "notes_on_the_results": {"notes": ["Relaxed Ca₂MgSi₂O₇: space group P-42_1m, 24 atoms in the primitive cell, 12.82 Å³ per atom, 2.94 g/cm³", "Neighbours: Ca has 8 O at 2.39 to 2.75 Å. Mg has 4 O at 1.93 Å [MgO₄ tetrahedron]. Si has 4 O (1 at 1.61, 2 at 1.63 and 1 at 1.67 Å) [SiO₄ tetrahedron, angles 102 to 117°]. O1 has 2 Si at 1.67 Å (138° apart) and 2 Ca at 2.45 Å. O2 has 1 Si at 1.61 Å and 3 Ca (1 at 2.43 and 2 at 2.75 Å). O3 has 1 Si at 1.63 Å, 1 Mg at 1.93 Å and 2 Ca at 2.39 and 2.68 Å. The shortest Ca–Si distance is 2.99 Å, Mg–Si 3.04 Å, Si–Si 3.13 Å, Ca–Ca 3.77 Å and Ca–Mg 3.83 Å.", "Elemental O couldn't be calculated in AM05, so there is no formation energy.", "Magnetism: no moments survive from a start with parallel spins.", "Band gap (AM05): 4.62 eV, indirect, from Z to Γ. The least direct gap is 5.08 eV, at Γ."]}, "run_times": {"this_calculation": ["The learned potential PET-MAD, first guess at the structure, which DFT may not use (24 atoms): 12 s on 4 vCPUs (Intel Xeon).", "VASP, AM05 single point, 2 runs (24 atoms): 42 s (72 k-points) and 57 s (16 k-points, spin-polarised, light settings) on 32 vCPUs (Intel Xeon).", "The learned potential PET-OMat, finite-difference Hessian to precondition DFT's relaxation (24 atoms): 19 s on 4 vCPUs (Intel Xeon).", "VASP, AM05 relaxation (24 atoms, 16 k-points, 3 steps): 84 s on 32 vCPUs (Intel Xeon).", "VASP, AM05 single point with band energies (24 atoms, 45 k-points, bands at 51 k-points): 2.3 min on 32 vCPUs (AMD EPYC).", "Together these used 2.9 vCPU-hours."]}}